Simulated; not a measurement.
{"formula": "Sc4RuCu", "space_group": "P4/mmm", "property": "relaxed structure and formation energy", "method": {"name": "r²SCAN", "program": "dft", "known_error": "On alloys and other crystals with few anions or none in our tests, it missed measured formation enthalpies by 0.05 eV per atom and volumes by 1.5% on average. Its competing phases and elements may have used any of our builds. Put on one zero, their energies agreed within 0.13 meV per atom in nine of ten, but about one magnetic run in fifty ended in another state."}, "notes": ["A learned potential took the relaxation's first steps, and DFT finished it. No distortion of lower symmetry was looked for, except any that an order of spins or orbitals brings, so the crystal may be unstable against one.", "The hull is built from a list of measured and predicted phases of these elements, in the same method. Most of those were relaxed by a learned potential and then loosely by DFT, which in a few left the potential's cell as it was.", "In our tests the cohesive energies of 22 transition metals missed by 0.4 eV per atom on average, and a compound carries its elements' errors in proportion.", "The states at the Fermi level are averaged over about 0.1 eV.", "A label such as Sc1 counts that element's sites, in the structure's order.", "The formation energy is relative to hcp Sc (ferromagnetic in r²SCAN, unlike the real metal; the moments lower that metal by about 40 meV per Sc atom), hcp Ru and fcc Cu.", "Our list of phases has no other structure of this formula, so none was compared."], "values": {"formation_energy_eV_per_atom": -0.31, "energy_above_hull_meV_per_atom": 46, "cohesive_energy_eV_per_atom": 4.69, "band_gap_eV": 0.0, "states_at_fermi_level_per_eV_per_atom": 0.58, "unenhanced_sommerfeld_coefficient_mJ_per_K2_per_mol_of_atoms": 1.36, "density_g_per_cm3": 4.77, "volume_Å3_per_atom": 19.98, "magnetic_order": "none", "dimensions_of_bonding": 3, "is_polar": false, "nearest_neighbours_Å": {"Sc–Ru": 2.74, "Sc–Cu": 2.78}, "neighbours": {"Sc1": "4 Cu at 2.78 Å and 9 Sc (1 at 3.19, 4 at 3.22 and 4 at 3.50 Å)", "Sc2": "4 Ru at 2.74 Å and 9 Sc (1 at 3.04, 4 at 3.22 and 4 at 3.50 Å)", "Ru": "8 Sc at 2.74 Å and 4 Ru at 3.22 Å", "Cu": "8 Sc at 2.78 Å and 4 Cu at 3.22 Å"}, "lowest_mixture_of_other_formulas": [{"formula": "Sc2Cu", "space_group": "Pnma", "share_of_atoms": 0.5, "formation_energy_eV_per_atom": -0.205, "structure_is_by_analogy": true}, {"formula": "Sc2Ru", "space_group": "I4/mmm", "share_of_atoms": 0.5, "formation_energy_eV_per_atom": -0.506, "structure_is_from": "OQMD"}], "energy_above_that_mixture_meV_per_atom": 46}, "structure": {"cell": {"a": 3.22, "c": 11.561}, "sites": [["Sc", "2g", 0, 0, 0.362], ["Sc", "2h", 0.5, 0.5, 0.1315], ["Ru", "1a", 0, 0, 0], ["Cu", "1d", 0.5, 0.5, 0.5]], "relaxed_in": "r²SCAN", "before_relaxation": {"source": "a calculated one from the Alexandria database", "space_group": "P4/mmm", "cell": {"a": 3.234, "c": 11.533}, "sites": [["Sc", "2g", 0, 0, 0.3594], ["Sc", "2h", 0.5, 0.5, 0.1331], ["Ru", "1a", 0, 0, 0], ["Cu", "1d", 0.5, 0.5, 0.5]]}}, "notes_on_the_results": {"notes": ["No lower state came from starting with parallel or opposed spins."]}, "run_times": {"relaxation_and_ground_state": ["The learned potential PET-MAD, first guess at the structure, which DFT may not use (6 atoms): 11 s on 4 vCPUs (AMD EPYC).", "r²SCAN single point, 11 runs: from 7 s (6 atoms, 256 k-points, light settings) to 71 s (12 atoms, 128 k-points, spin-polarised, light settings) on 4 vCPUs (AMD EPYC), summing to 3.5 min.", "r²SCAN relaxation (6 atoms, 324 k-points, 6 steps): 16 s on 4 vCPUs (AMD EPYC).", "r²SCAN single point with band energies (6 atoms, 392 k-points, bands at 168 k-points): 17 s on 4 vCPUs (AMD EPYC).", "Together these used 17 vCPU-minutes."]}}